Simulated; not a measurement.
{"formula": "ZrMn3", "space_group": "R-3m", "property": "Bader charges", "method": {"name": "r²SCAN, with Bader's analysis of the density", "program": "our DFT code", "known_error": "In our tests on over 100 crystals, our DFT code's and VASP's mean charges of an element differed by 0.01 e in the median, and by about 0.3 e at most, in perchlorates, where our DFT code's match a calculation with all the electrons."}, "notes": ["Sites are numbered by element in the order of the structure's list, and are given only where an element's atoms differ by 0.05 e or more.", "A range is over the atoms of one site, which the magnetic order or its distortion makes unlike.", "A Bader charge is not an oxidation state: in a salt it's usually smaller, and in an alloy it also counts how the atoms share the space.", "Our own script averages the atoms' charges, and gives any maximum of the density on a bond between two like atoms of a non-metal or metalloid to those atoms.", "Electrons between the atoms, as in an electride, count as an atom's unless the density has a maximum there.", "The remaining notes are on the crystal's structure and ground state.", "r²SCAN can give a metal moments that are too large, or that the real one lacks, and can choose the wrong order.", "r²SCAN's large moments on Mn made several metals' volumes over 5% too large in our tests."], "caution": "The crystal's structure or ground state is in some doubt; see the notes after the results.", "values": {"mean_charges_e": {"Zr": 1.28, "Mn": -0.43}, "charges_of_unlike_sites_e": {"Zr1": 1.4, "Zr2": 1.22, "Mn1": -0.52, "Mn2": -0.33, "Mn3": {"from": -0.47, "to": -0.4}}, "mean_basin_volumes_Å3": {"Zr": 16.1, "Mn": 16.0}}, "structure": {"cell": {"a": 5.199, "c": 24.655}, "sites": [["Zr", "3a", 0, 0, 0], ["Zr", "6c", 0, 0, 0.1393], ["Mn", "3b", 0, 0, 0.5], ["Mn", "6c", 0, 0, 0.3364], ["Mn", "18h", 0.1623, 0.8377, 0.249]], "relaxed_in": "r²SCAN", "starting_structure": "a calculated one from the Alexandria database"}, "ground_state": {"method": "r²SCAN", "program": "our DFT code", "energy_above_hull_meV_per_atom": 49, "magnetic_order": "antiferromagnetic"}, "notes_on_the_results": {"notes": ["The remaining notes are on the crystal's structure and ground state.", "In its magnetic order, a distortion strains the crystal by up to 1.2% and shifts atoms by up to 0.09 Å, which is averaged out in the structure that is given."]}, "run_times": {"this_property": ["Our DFT code, r²SCAN single point with Bader charges (24 atoms, 240 k-points, spin-polarised): 1.7 min on 16 vCPUs (AMD EPYC)."]}}